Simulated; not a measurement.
{"formula": "CrMn3As4", "space_group": "P2/m", "property": "magnetic ground state among collinear orders", "method": {"name": "r²SCAN", "program": "dft", "known_error": "On metals of V to Ni other than oxides and halides in our tests, it told rightly whether a magnet has a net moment or is an antiferromagnet in 82 of 96, made strong magnets' net moments 14% too large on average, and gave moments to 13 of 22 that have no magnetic order. Its competing phases and elements may have used any of our builds. Put on one zero, their energies agreed within 0.13 meV per atom in nine of ten, but about one magnetic run in fifty ended in another state."}, "notes": ["The moments are spins alone, and a site's is that within a sphere whose radius is about 0.4 of its atom's shortest bond.", "A label such as Mn1 counts that element's sites, in the structure's order.", "The polarisation is averaged over about 0.1 eV.", "Moments that are too large can reverse the polarisation's sign, as they do in iron.", "r²SCAN puts the magnetic metals Cr, Fe and Co too low in energy beside many of their compounds, so one that has been made can seem unstable, most of all where that element is among its competing phases.", "In our tests r²SCAN made most magnetic metals' net moments too large, a few by over half. A weak moment can be several times too large, and even a large one may not be real.", "r²SCAN's large moments on Mn made several metals' volumes over 5% too large in our tests."], "caution": "Some of these results are doubtful; see the notes after them.", "structure": {"cell": {"a": 5.807, "b": 3.726, "c": 6.43, "beta": 90.12}, "sites": [["Cr", "1a", 0, 0, 0], ["Mn", "1d", 0.5, 0, 0], ["Mn", "1f", 0, 0.5, 0.5], ["Mn", "1h", 0.5, 0.5, 0.5], ["As", "2m", 0.2449, 0, 0.667], ["As", "2n", 0.2483, 0.5, 0.1655]], "relaxed_in": "r²SCAN", "starting_structure": "a calculated one from the Open Quantum Materials Database"}, "values": {"magnetic_order": "ferromagnetic", "kind_of_order_is_decided_in_this_method": true, "net_moment_μB_per_formula_unit": 14.27, "magnetisation_T": 1.2, "site_moments_μB": {"Cr": 3.12, "Mn1": 3.82, "Mn3": 3.8, "Mn2": 3.71, "As1": -0.17, "As2": -0.19}, "spin_polarisation_at_fermi_level_percent": 24, "list_of_orders": [{"order": "parallel spins", "energy_meV_per_magnetic_atom": 0}, {"order": "Cr opposed to Mn (spins opposed in all of the Cr–Mn1 pairs at 2.90 Å, none of the Mn2–Mn3 pairs at 2.90 Å and none of the Mn1–Mn3 pairs at 3.72 Å) (2.4 μB on Cr)", "energy_meV_per_magnetic_atom": 53}, {"order": "spins opposed in half of the Cr–Mn1 pairs at 2.90 Å, half of the Mn2–Mn3 pairs at 2.90 Å and none of the Mn1–Mn3 pairs at 3.72 Å", "energy_meV_per_magnetic_atom": 57}]}, "ground_state": {"method": "r²SCAN", "program": "dft", "energy_above_hull_meV_per_atom": 6}, "notes_on_the_results": {"notes": ["By their coarse meshes of k-points, the list's energies can be several meV off.", "The crystal's relaxation began in space group Pm with 8 atoms in the primitive cell, and ended within 0.03 Å of the higher symmetry of space group P2/m.", "This is the lowest state found from 36 collinear starts. The list's distances and energies, per Cr or Mn atom, are from rougher runs with fewer k-points, on the structure relaxed from parallel spins. With the two compared states relaxed and with the full k-points, the best other state (spins opposed in half of the Cr–Mn1 pairs at 2.90 Å, half of Mn2–Mn3 at 2.90 Å and none of Mn1–Mn3 at 3.72 Å) lies 42 meV per Cr or Mn atom higher. The list leaves out further states, from +60 up."]}}